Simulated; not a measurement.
{"formula": "CrAmTeO6", "space_group": "P-31c", "property": "effective masses", "method": {"name": "r²SCAN+U without spin–orbit coupling or phonons, as the bare bands' conductivity masses, averaged over each edge's carriers at 300 K", "program": "The DFT code and BoltzTraP2 26.3.1"}, "notes": ["A carrier's mass is the harmonic mean over directions.", "The distance to the next band is the least at one k-point, among the states within 0.1 eV of the edge.", "The masses are averaged over magnetic domains.", "The moments are held in their order, which a real crystal may have lost at 300 K. Another order, even of nearly the same energy, can halve or double a heavy mass.", "These masses can depend strongly on the U, and with the same U two codes differed by a quarter in one of our tests. Real carriers in such a crystal may hop as small polarons, which are left out.", "In reality an actinide's 5f bands are much changed by spin–orbit coupling and by correlation, which are left out, so the figures for any edge that is made of them are only a rough guide.", "The remaining notes are on the crystal's structure and ground state.", "Nearly all the compounds of Am from which the hull is built are copies of like elements' compounds, so a missing competing phase is likelier than usual.", "A partly filled 5f shell has several states in r²SCAN, and a calculation can end in one that is up to 0.1 eV per atom above the lowest, with another gap and another ranking of the magnetic orders. In our tests against measurement, r²SCAN bound trivalent americium too weakly, by about 0.8 eV for each Am atom, and tetravalent by 0.4. So it can make americium divalent where it really isn't.", "The ground state's moments on americium are the spins alone, without the orbital moments that spin–orbit coupling brings. In trivalent americium, the usual kind, the orbital moment cancels the spin, so americium may really have no moment.", "r²SCAN puts the filled 5f levels of americium too high and the empty ones too low, so the real gap may be much wider than r²SCAN's, as it was by 1.5 to 2 eV in our tests of three dioxides.", "With spin–orbit coupling a gap in r²SCAN+U is usually too narrow, so it needn't be nearer the real one than the gap without.", "r²SCAN+U can choose the wrong magnetic order, or give one to a crystal that really has none."], "caution": "Some of these results are doubtful; see the notes after them.", "structure": {"cell": {"a": 5.151, "c": 10.153}, "sites": [["Cr", "2c", "1/3", "2/3", 0.25], ["Am", "2b", 0, 0, 0], ["Te", "2d", "2/3", "1/3", 0.25], ["O", "12i", 0.0082, 0.3711, 0.644]], "relaxed_in": "r²SCAN+U (U = 1 eV on Cr)", "starting_structure": "a guess, made by putting other elements into another crystal's structure, with its cell estimated from like compounds, by learned potentials and a fit to DFT's volumes"}, "values": {"electron_mass_mₑ": 20, "electron_masses_by_direction_mₑ": {"in the ab plane": 30, "along c": 12}, "electron_density_of_states_mass_mₑ": 13, "effective_density_of_conduction_states_at_300_K_per_cm3": 1.1e+21, "distance_to_the_next_conduction_band_of_its_spin_eV": 0.0, "hole_mass_mₑ": 20, "hole_masses_by_direction_mₑ": {"in the ab plane": 22, "along c": 16}, "hole_density_of_states_mass_mₑ": 13, "effective_density_of_valence_states_at_300_K_per_cm3": 1.1e+21, "distance_to_the_next_valence_band_of_its_spin_eV": 0.0}, "ground_state": {"method": "r²SCAN+U", "program": "dft", "energy_above_hull_meV_per_atom": 0, "magnetic_order": "antiferromagnetic"}, "notes_on_the_results": {"notes": ["The gap of these bands, 0.62 eV, is well under HSE06's, 3.27, so their edges may be other states than the real ones, or have other shapes.", "The magnetic cell is twice as large as the crystal's primitive cell. That folds the bands, so the next band can be the same one, brought from another wavevector.", "The remaining notes are on the crystal's structure and ground state.", "In its magnetic order, a distortion strains the crystal by up to 0.7% and shifts atoms by up to 0.02 Å, which is averaged out in the structure that is given.", "The ground state's band edges weren't searched for again with spin–orbit coupling, so its gap with that may be too wide."], "on_the_method": {"known_error": "We have no test on magnets or on bands as narrow as its electrons' and holes', whose masses depend strongly on the functional and the U, and whose real carriers often hop as small polarons."}}, "run_times": {"this_property": ["r²SCAN+U single point with band energies, 4 runs (36 atoms, 90 k-points, spin-polarised): from 2.1 min (bands at 38 k-points) to 6.9 min (bands at 320 k-points) on 16 vCPUs (Intel Xeon), summing to 21 min.", "BoltzTraP2, band interpolation and Boltzmann transport (36 atoms, 16 bands, 209 irreducible k-points): 5 s on 4 vCPUs (AMD EPYC).", "Together these used 5.6 vCPU-hours."]}}